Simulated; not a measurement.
{"material": "amorphous Si₀.₉Al₀.₁O₁.₉₅ on Si", "family": "amorphous insulators on silicon, germanium and other cubic channels", "design": {"channel": "Si", "host": "Si", "guest": "Al", "share": 0.1, "nitrogen": 0}, "what": "one periodic stack of amorphous Si₀.₉Al₀.₁O₁.₉₅ and Si(001), with two interfaces", "formula": "Al4O100Si127", "method": "A stack is periodic, with two abrupt interfaces on Si(001), and has no native oxide, interlayer, hydrogen or fixed charge. The insulator has just enough extra anions to take the electrons of the faces' cut bonds. The insulator was melted and quenched between the faces by the learned potential PET-MAD, with every mass set to 25 u, under restraints that keep the channel whole, its back bonds free of anions, the anions apart and the film unpolarised. Then r²SCAN relaxed it for up to about eight steps at one k-point, with the channel's inner planes held, and lined up the two sides by the potentials at their atoms. The insulator's edges are medians over 6 cells of the glass alone, which PET-MAD quenched and r²SCAN relaxed. They are from PBE0 with 1/ε∞ of exact exchange, in one snapshot of PET-MAD's zero-point and 300 K vibrations. The channel's edges are HSE06's at r²SCAN's lattice, with the valence edge raised as spin–orbit coupling raises r²SCAN's. The code is our DFT code, but for the channel's lattice and spin–orbit shift and the glass's ε∞, which are VASP's.", "check_against_measurements": {"summary": "This method failed its check, against internal photoemission from one group on 12 channels and photoemission from seven groups on silicon. Between channels, a change in the insulator's conduction edge over the channel's valence edge was 0.68 eV off (root mean square), where 0.5 was allowed and predicting no change gives 0.70. A change of insulator was 0.69 eV off for electrons, against 0.64, and 0.87 for holes, against 0.92. Without silica, both were about twice as far off as predicting no change. Against internal photoemission, the conduction edges of insulators other than silica lay 0.5 eV too low on silicon, on average, and 0.5 eV too high on germanium. Barriers for holes were 0.7 eV too high on average, and Al₂O₃'s and HfO₂'s on silicon 0.9 to 2.3 eV too high. Nine of the alloy channels weren't compared, SiGe among them. The channel's gap, which the barrier for electrons subtracts, is unchecked, as are the density, the permittivity and the bonds.", "properties": {}}, "caveats": ["The potential feels no long-range field, and it sets where the ions near the interface end up, and so the interface's dipole. Melting eight pairs again in r²SCAN moved their mean barriers by up to 0.7 eV, and the standard errors leave that out.", "A stack has a gap if r²SCAN gives it over 0.3 eV at its one k-point. The others are averaged in, and the mean is unsound if they are the majority.", "By our own rule, a cell is partly crystallised if its cations' strongest Bragg peak is over half a perfect crystal's. Glassy ones have 0.15 to 0.4 of it, and some lie between.", "The hybrid's gaps of these glasses can miss those of real films by about 2 eV either way. Silica's is 9.9 eV against a measured 8.9 (Afanas'ev and Stesmans, 2000)."], "against_photoemission": "This very pair wasn't compared. In the check's SiO₂ on Si, the insulator's conduction edge over the channel's valence edge is 0.11 eV below the median of 3 series of measurements (whose values span 0.2 eV), and the barrier for holes is 1.13 eV above the median of 5 series of measurements (whose values span 0.5 eV). This design may miss by another amount.", "this_stack": {"electron_barrier_ev": 4.06, "hole_barrier_ev": 4.146, "r2scan_gap_at_one_k_point_ev": 0.754}, "mean_of_all_stacks": {"electron_barrier_ev": 3.134, "hole_barrier_ev": 5.068, "percent_with_a_gap": 90.0}, "partly_crystallised": false, "strongest_bragg_peak_of_the_cations": 0.216, "mean_atom_of_the_channel_faces": {"bonds_to_insulator_anions": 1.938, "bonds_to_insulator_cations": 0.062, "bonds_along_the_face": 0.0, "share_with_under_four_bonds": 0.062}, "largest_force_left_ev_angstrom": 0.025, "quench_ps": 13.8, "structure_from_learned_potential": {"lattice_angstrom": [[10.88, 0.0, 0.0], [0.0, 10.88, 0.0], [0.0, 0.0, 31.899]], "sites_fractional": [["Si", 0.9886, 0.9758, 0.4315], ["Si", 0.2817, 0.2806, 0.4293], ["Si", 0.9735, 0.4926, 0.4247], ["Si", 0.2767, 0.7732, 0.4245], ["Si", 0.4727, 0.9865, 0.4194], ["Si", 0.8179, 0.2606, 0.4486], ["Si", 0.4925, 0.4863, 0.4272], ["Si", 0.76, 0.7865, 0.4266], ["Si", 0.1259, 0.3796, 0.387], ["Si", 0.3673, 0.1346, 0.3815], ["Si", 0.1241, 0.8737, 0.3846], ["Si", 0.3813, 0.6248, 0.3837], ["Si", 0.6165, 0.3852, 0.3791], ["Si", 0.8824, 0.1317, 0.3905], ["Si", 0.6256, 0.8861, 0.3806], ["Si", 0.868, 0.6375, 0.3842], ["Si", 0.0044, 0.2507, 0.3436], ["Si", 0.2452, 0.0018, 0.341], ["Si", 0.001, 0.7506, 0.3411], ["Si", 0.2499, 0.5019, 0.3422], ["Si", 0.5011, 0.2494, 0.34], ["Si", 0.7564, 0.012, 0.3424], ["Si", 0.5042, 0.7507, 0.3407], ["Si", 0.752, 0.5047, 0.341], ["Si", 0.125, 0.125, 0.2984], ["Si", 0.375, 0.375, 0.2984], ["Si", 0.125, 0.625, 0.2984], ["Si", 0.375, 0.875, 0.2984], ["Si", 0.625, 0.125, 0.2984], ["Si", 0.875, 0.375, 0.2984], ["Si", 0.625, 0.625, 0.2984], ["Si", 0.875, 0.875, 0.2984], ["Si", 0.0, 0.0, 0.2558], ["Si", 0.25, 0.25, 0.2558], ["Si", 0.0, 0.5, 0.2558], ["Si", 0.25, 0.75, 0.2558], ["Si", 0.5, 0.0, 0.2558], ["Si", 0.75, 0.25, 0.2558], ["Si", 0.5, 0.5, 0.2558], ["Si", 0.75, 0.75, 0.2558], ["Si", 0.125, 0.375, 0.2132], ["Si", 0.375, 0.125, 0.2132], ["Si", 0.125, 0.875, 0.2132], ["Si", 0.375, 0.625, 0.2132], ["Si", 0.625, 0.375, 0.2132], ["Si", 0.875, 0.125, 0.2132], ["Si", 0.625, 0.875, 0.2132], ["Si", 0.875, 0.625, 0.2132], ["Si", 0.0, 0.25, 0.1705], ["Si", 0.25, 0.0, 0.1705], ["Si", 0.0, 0.75, 0.1705], ["Si", 0.25, 0.5, 0.1705], ["Si", 0.5, 0.25, 0.1705], ["Si", 0.75, 0.0, 0.1705], ["Si", 0.5, 0.75, 0.1705], ["Si", 0.75, 0.5, 0.1705], ["Si", 0.125, 0.125, 0.1279], ["Si", 0.375, 0.375, 0.1279], ["Si", 0.125, 0.625, 0.1279], ["Si", 0.375, 0.875, 0.1279], ["Si", 0.625, 0.125, 0.1279], ["Si", 0.875, 0.375, 0.1279], ["Si", 0.625, 0.625, 0.1279], ["Si", 0.875, 0.875, 0.1279], ["Si", 0.9948, 0.0061, 0.0868], ["Si", 0.2523, 0.2478, 0.0869], ["Si", 0.0032, 0.495, 0.0833], ["Si", 0.2536, 0.7448, 0.0871], ["Si", 0.5035, 0.9998, 0.0864], ["Si", 0.7508, 0.2506, 0.0805], ["Si", 0.5037, 0.4956, 0.0829], ["Si", 0.762, 0.7386, 0.0862], ["Si", 0.1285, 0.3634, 0.0421], ["Si", 0.3831, 0.1302, 0.0454], ["Si", 0.1308, 0.8808, 0.0516], ["Si", 0.3611, 0.6121, 0.0419], ["Si", 0.6296, 0.3773, 0.0345], ["Si", 0.8799, 0.1222, 0.0373], ["Si", 0.6362, 0.8726, 0.0482], ["Si", 0.8933, 0.6258, 0.0382], ["Si", 0.0436, 0.2118, 0.9968], ["Si", 0.2457, 0.0076, 0.0088], ["Si", 0.0207, 0.7769, 0.0017], ["Si", 0.2583, 0.4663, 0.9952], ["Si", 0.474, 0.2643, 0.9965], ["Si", 0.7885, 0.9524, 0.0026], ["Si", 0.5177, 0.7268, 0.0135], ["Si", 0.737, 0.5397, 0.9951], ["O", 0.8526, 0.3432, 0.7108], ["Si", 0.5451, 0.9408, 0.6111], ["O", 0.0164, 0.2683, 0.7599], ["O", 0.2539, 0.2768, 0.8171], ["Si", 0.2973, 0.0681, 0.5799], ["O", 0.7223, 0.7628, 0.91], ["Si", 0.5046, 0.6798, 0.8141], ["O", 0.8659, 0.1194, 0.5641], ["O", 0.1663, 0.6294, 0.8755], ["Si", 0.1585, 0.1125, 0.5013], ["O", 0.0235, 0.2664, 0.9504], ["Si", 0.5157, 0.4364, 0.6738], ["O", 0.6925, 0.0566, 0.5141], ["O", 0.3478, 0.2103, 0.5814], ["O", 0.0711, 0.026, 0.4712], ["O", 0.5738, 0.5627, 0.4613], ["Si", 0.2948, 0.5359, 0.5595], ["O", 0.1715, 0.7016, 0.7335], ["O", 0.8103, 0.9816, 0.8948], ["Si", 0.1494, 0.5537, 0.7309], ["O", 0.3714, 0.3716, 0.9841], ["Si", 0.9279, 0.391, 0.752], ["O", 0.5783, 0.5719, 0.9049], ["O", 0.3816, 0.6571, 0.5618], ["O", 0.0244, 0.75, 0.5112], ["Si", 0.7223, 0.2757, 0.7059], ["Si", 0.9361, 0.2261, 0.5381], ["Si", 0.6249, 0.4709, 0.596], ["O", 0.6993, 0.958, 0.9631], ["Si", 0.9034, 0.4765, 0.5897], ["O", 0.0057, 0.4559, 0.6264], ["O", 0.3675, 0.6973, 0.9446], ["Si", 0.6579, 0.2074, 0.84], ["Si", 0.2648, 0.8078, 0.7159], ["O", 0.253, 0.0383, 0.5316], ["Si", 0.031, 0.1248, 0.7399], ["O", 0.3037, 0.8994, 0.754], ["O", 0.1812, 0.5226, 0.6826], ["O", 0.8245, 0.8745, 0.5498], ["O", 0.7076, 0.1356, 0.6886], ["O", 0.118, 0.0361, 0.7691], ["Si", 0.0503, 0.2601, 0.8999], ["Si", 0.8755, 0.0746, 0.8628], ["O", 0.3341, 0.474, 0.8946], ["O", 0.644, 0.1815, 0.8882], ["O", 0.4157, 0.9849, 0.591], ["O", 0.2452, 0.2642, 0.7313], ["O", 0.125, 0.7574, 0.9644], ["Si", 0.5239, 0.7002, 0.5594], ["O", 0.896, 0.0683, 0.7445], ["O", 0.3099, 0.1142, 0.6727], ["Si", 0.5921, 0.0475, 0.7018], ["Si", 0.1873, 0.0324, 0.6639], ["Al", 0.8831, 0.7282, 0.5365], ["O", 0.1785, 0.3059, 0.6514], ["O", 0.1804, 0.5092, 0.954], ["O", 0.5002, 0.5268, 0.7126], ["O", 0.1824, 0.5637, 0.5285], ["O", 0.6204, 0.7244, 0.7342], ["Si", 0.4847, 0.6647, 0.7279], ["Si", 0.2763, 0.1661, 0.852], ["O", 0.7836, 0.5446, 0.9467], ["Si", 0.6566, 0.836, 0.7664], ["O", 0.5587, 0.7528, 0.5126], ["Si", 0.4447, 0.2968, 0.5563], ["O", 0.4927, 0.1387, 0.7256], ["O", 0.0776, 0.0995, 0.6912], ["O", 0.1446, 0.1025, 0.9888], ["O", 0.6639, 0.2825, 0.7528], ["Al", 0.4267, 0.6003, 0.9038], ["O", 0.3768, 0.8806, 0.4355], ["O", 0.7938, 0.8495, 0.7829], ["O", 0.7744, 0.1151, 0.8248], ["O", 0.2327, 0.4797, 0.7656], ["O", 0.6738, 0.2485, 0.462], ["O", 0.203, 0.8903, 0.679], ["O", 0.6397, 0.3583, 0.6755], ["O", 0.5102, 0.1729, 0.9603], ["O", 0.8378, 0.4516, 0.7887], ["O", 0.1559, 0.1699, 0.8831], ["O", 0.2338, 0.2057, 0.4702], ["O", 0.6275, 0.9592, 0.7404], ["O", 0.9212, 0.3635, 0.5557], ["O", 0.3728, 0.4196, 0.5415], ["O", 0.1837, 0.0378, 0.6124], ["Si", 0.2423, 0.7484, 0.8581], ["O", 0.963, 0.9976, 0.8325], ["Si", 0.2199, 0.9515, 0.7922], ["O", 0.7908, 0.5581, 0.8647], ["O", 0.3911, 0.7438, 0.699], ["O", 0.2448, 0.8445, 0.8969], ["Si", 0.7667, 0.0081, 0.5557], ["O", 0.8944, 0.2181, 0.4889], ["O", 0.5467, 0.1626, 0.8093], ["O", 0.8717, 0.8841, 0.4425], ["O", 0.7826, 0.6497, 0.502], ["O", 0.4191, 0.656, 0.7739], ["O", 0.5446, 0.9692, 0.6617], ["O", 0.0468, 0.552, 0.4633], ["Al", 0.8621, 0.9908, 0.7894], ["O", 0.3964, 0.6914, 0.8538], ["Si", 0.6925, 0.9102, 0.9144], ["O", 0.9144, 0.6128, 0.5728], ["O", 0.1919, 0.8197, 0.8178], ["Si", 0.6543, 0.6814, 0.4808], ["O", 0.3905, 0.1702, 0.8824], ["O", 0.0882, 0.4007, 0.8872], ["O", 0.6644, 0.0114, 0.593], ["O", 0.0103, 0.5099, 0.7399], ["Si", 0.1163, 0.6497, 0.4942], ["O", 0.2392, 0.501, 0.6047], ["O", 0.4978, 0.2178, 0.5173], ["Si", 0.5293, 0.229, 0.7644], ["O", 0.5241, 0.0574, 0.4596], ["O", 0.9229, 0.2043, 0.8817], ["O", 0.2265, 0.7154, 0.4675], ["O", 0.5569, 0.9535, 0.9018], ["O", 0.5699, 0.8125, 0.8084], ["O", 0.0809, 0.1938, 0.5344], ["O", 0.3067, 0.9186, 0.9729], ["Si", 0.2868, 0.2579, 0.6823], ["Si", 0.7327, 0.485, 0.8241], ["Si", 0.1474, 0.4478, 0.6401], ["Si", 0.5993, 0.146, 0.4904], ["O", 0.5327, 0.52, 0.6327], ["O", 0.4034, 0.3423, 0.672], ["O", 0.3885, 0.3835, 0.4423], ["O", 0.9044, 0.865, 0.988], ["O", 0.5538, 0.7968, 0.5969], ["O", 0.6791, 0.3527, 0.8359], ["O", 0.6097, 0.5727, 0.8146], ["O", 0.8594, 0.4008, 0.4381], ["O", 0.5669, 0.3395, 0.5815], ["O", 0.611, 0.5789, 0.5617], ["O", 0.2861, 0.0378, 0.8258], ["O", 0.4353, 0.3419, 0.7697], ["Al", 0.5149, 0.1117, 0.9092], ["Si", 0.7194, 0.6129, 0.9057], ["Si", 0.2597, 0.8018, 0.9452], ["O", 0.7661, 0.4532, 0.6086], ["Si", 0.1908, 0.4998, 0.9018], ["Si", 0.2863, 0.3418, 0.7727], ["O", 0.6196, 0.6376, 0.9936]]}, "structure_after_r2scan": {"lattice_angstrom": [[10.88, 0.0, 0.0], [0.0, 10.88, 0.0], [0.0, 0.0, 31.899]], "sites_fractional": [["Si", 0.9833, 0.9714, 0.4316], ["Si", 0.2756, 0.2793, 0.4292], ["Si", 0.9667, 0.4875, 0.4248], ["Si", 0.2707, 0.7654, 0.4238], ["Si", 0.4665, 0.9792, 0.4204], ["Si", 0.811, 0.2536, 0.4476], ["Si", 0.4867, 0.4841, 0.4281], ["Si", 0.7551, 0.7836, 0.4269], ["Si", 0.122, 0.3789, 0.3872], ["Si", 0.3648, 0.1319, 0.3831], ["Si", 0.1207, 0.8714, 0.3843], ["Si", 0.3795, 0.6216, 0.3822], ["Si", 0.6106, 0.3873, 0.3787], ["Si", 0.8797, 0.1273, 0.3895], ["Si", 0.6223, 0.8842, 0.3814], ["Si", 0.8645, 0.6369, 0.3852], ["Si", 0.0029, 0.2489, 0.3435], ["Si", 0.244, 0.0005, 0.3413], ["Si", 0.9978, 0.7481, 0.3411], ["Si", 0.2473, 0.4987, 0.3417], ["Si", 0.4981, 0.2455, 0.3405], ["Si", 0.7528, 0.0084, 0.3423], ["Si", 0.5035, 0.7497, 0.3406], ["Si", 0.7513, 0.5043, 0.3413], ["Si", 0.125, 0.125, 0.2984], ["Si", 0.375, 0.375, 0.2984], ["Si", 0.125, 0.625, 0.2984], ["Si", 0.375, 0.875, 0.2984], ["Si", 0.625, 0.125, 0.2984], ["Si", 0.875, 0.375, 0.2984], ["Si", 0.625, 0.625, 0.2984], ["Si", 0.875, 0.875, 0.2984], ["Si", 0.0, 0.0, 0.2558], ["Si", 0.25, 0.25, 0.2558], ["Si", 0.0, 0.5, 0.2558], ["Si", 0.25, 0.75, 0.2558], ["Si", 0.5, 0.0, 0.2558], ["Si", 0.75, 0.25, 0.2558], ["Si", 0.5, 0.5, 0.2558], ["Si", 0.75, 0.75, 0.2558], ["Si", 0.125, 0.375, 0.2132], ["Si", 0.375, 0.125, 0.2132], ["Si", 0.125, 0.875, 0.2132], ["Si", 0.375, 0.625, 0.2132], ["Si", 0.625, 0.375, 0.2132], ["Si", 0.875, 0.125, 0.2132], ["Si", 0.625, 0.875, 0.2132], ["Si", 0.875, 0.625, 0.2132], ["Si", 0.0, 0.25, 0.1705], ["Si", 0.25, 0.0, 0.1705], ["Si", 0.0, 0.75, 0.1705], ["Si", 0.25, 0.5, 0.1705], ["Si", 0.5, 0.25, 0.1705], ["Si", 0.75, 0.0, 0.1705], ["Si", 0.5, 0.75, 0.1705], ["Si", 0.75, 0.5, 0.1705], ["Si", 0.125, 0.125, 0.1279], ["Si", 0.375, 0.375, 0.1279], ["Si", 0.125, 0.625, 0.1279], ["Si", 0.375, 0.875, 0.1279], ["Si", 0.625, 0.125, 0.1279], ["Si", 0.875, 0.375, 0.1279], ["Si", 0.625, 0.625, 0.1279], ["Si", 0.875, 0.875, 0.1279], ["Si", 0.9949, 0.0057, 0.0869], ["Si", 0.252, 0.2472, 0.0865], ["Si", 0.0027, 0.495, 0.0832], ["Si", 0.2538, 0.7443, 0.0872], ["Si", 0.5029, 0.0006, 0.0866], ["Si", 0.7502, 0.251, 0.0807], ["Si", 0.5039, 0.4953, 0.0826], ["Si", 0.7616, 0.7386, 0.0861], ["Si", 0.1264, 0.3626, 0.0415], ["Si", 0.382, 0.128, 0.0448], ["Si", 0.1305, 0.8801, 0.0519], ["Si", 0.3582, 0.6117, 0.0409], ["Si", 0.6285, 0.3761, 0.0338], ["Si", 0.8785, 0.1224, 0.0374], ["Si", 0.6369, 0.8756, 0.0486], ["Si", 0.8918, 0.6255, 0.0375], ["Si", 0.0415, 0.21, 0.9967], ["Si", 0.2434, 0.0065, 0.0086], ["Si", 0.0184, 0.7778, 0.0024], ["Si", 0.258, 0.4629, 0.9948], ["Si", 0.4724, 0.2622, 0.9964], ["Si", 0.7881, 0.9534, 0.0026], ["Si", 0.5228, 0.7228, 0.0176], ["Si", 0.735, 0.5397, 0.9945], ["O", 0.8438, 0.3413, 0.7094], ["Si", 0.5376, 0.9359, 0.6107], ["O", 0.004, 0.2636, 0.7592], ["O", 0.2485, 0.2743, 0.8172], ["Si", 0.2909, 0.0638, 0.5794], ["O", 0.7244, 0.7628, 0.9098], ["Si", 0.4951, 0.6777, 0.8131], ["O", 0.8592, 0.1191, 0.5651], ["O", 0.1607, 0.6268, 0.8752], ["Si", 0.1505, 0.1115, 0.5012], ["O", 0.0169, 0.2614, 0.95], ["Si", 0.5045, 0.4327, 0.6728], ["O", 0.6888, 0.0576, 0.5143], ["O", 0.3451, 0.2045, 0.5807], ["O", 0.0628, 0.0238, 0.4715], ["O", 0.5666, 0.5585, 0.4628], ["Si", 0.2883, 0.5317, 0.5601], ["O", 0.1614, 0.6985, 0.7334], ["O", 0.8081, 0.9822, 0.8939], ["Si", 0.1417, 0.5501, 0.7311], ["O", 0.3706, 0.3694, 0.9828], ["Si", 0.9181, 0.3878, 0.7509], ["O", 0.5735, 0.5768, 0.904], ["O", 0.3747, 0.6533, 0.562], ["O", 0.0189, 0.7447, 0.5101], ["Si", 0.7132, 0.2739, 0.7048], ["Si", 0.928, 0.2264, 0.5387], ["Si", 0.6176, 0.4663, 0.5954], ["O", 0.7002, 0.9584, 0.9627], ["Si", 0.8963, 0.4767, 0.5907], ["O", 0.9982, 0.4569, 0.6275], ["O", 0.3589, 0.6943, 0.9434], ["Si", 0.6516, 0.2055, 0.8392], ["Si", 0.2537, 0.8051, 0.7155], ["O", 0.2446, 0.036, 0.5311], ["Si", 0.0206, 0.1206, 0.739], ["O", 0.294, 0.8965, 0.7535], ["O", 0.177, 0.5179, 0.6832], ["O", 0.8211, 0.8747, 0.5497], ["O", 0.698, 0.1341, 0.6873], ["O", 0.1103, 0.0346, 0.7682], ["Si", 0.0463, 0.2578, 0.8996], ["Si", 0.8713, 0.074, 0.8613], ["O", 0.3307, 0.4723, 0.8936], ["O", 0.6399, 0.1792, 0.8874], ["O", 0.4078, 0.9779, 0.5902], ["O", 0.2357, 0.2623, 0.7314], ["O", 0.1195, 0.7564, 0.9645], ["Si", 0.517, 0.696, 0.5594], ["O", 0.8867, 0.0617, 0.7434], ["O", 0.2994, 0.11, 0.6732], ["Si", 0.5836, 0.0451, 0.7009], ["Si", 0.177, 0.0291, 0.6634], ["Al", 0.8787, 0.7275, 0.5367], ["O", 0.1689, 0.3023, 0.6512], ["O", 0.1784, 0.5047, 0.9538], ["O", 0.4874, 0.5253, 0.7108], ["O", 0.176, 0.5587, 0.529], ["O", 0.6093, 0.7225, 0.7329], ["Si", 0.4735, 0.6625, 0.7268], ["Si", 0.2716, 0.1631, 0.8519], ["O", 0.7793, 0.543, 0.9457], ["Si", 0.6471, 0.8331, 0.7652], ["O", 0.5522, 0.7506, 0.5128], ["Si", 0.4404, 0.2925, 0.5554], ["O", 0.4843, 0.1356, 0.7252], ["O", 0.067, 0.0968, 0.6902], ["O", 0.1425, 0.1012, 0.9885], ["O", 0.6562, 0.2798, 0.7518], ["Al", 0.4212, 0.6003, 0.9032], ["O", 0.3701, 0.8721, 0.4356], ["O", 0.7841, 0.8448, 0.7822], ["O", 0.7682, 0.1135, 0.8236], ["O", 0.2243, 0.4768, 0.7663], ["O", 0.6648, 0.2354, 0.4577], ["O", 0.1909, 0.8871, 0.6787], ["O", 0.63, 0.3575, 0.675], ["O", 0.5069, 0.1709, 0.9597], ["O", 0.8277, 0.4505, 0.7872], ["O", 0.1528, 0.1671, 0.8837], ["O", 0.2249, 0.2049, 0.4699], ["O", 0.6209, 0.9574, 0.7395], ["O", 0.9144, 0.363, 0.557], ["O", 0.3669, 0.4158, 0.542], ["O", 0.1768, 0.0352, 0.6118], ["Si", 0.2347, 0.7473, 0.8578], ["O", 0.956, 0.9949, 0.8307], ["Si", 0.2108, 0.9497, 0.7917], ["O", 0.7839, 0.5575, 0.8633], ["O", 0.3798, 0.742, 0.6982], ["O", 0.2365, 0.8432, 0.8966], ["Si", 0.7611, 0.0071, 0.556], ["O", 0.8821, 0.2207, 0.49], ["O", 0.5403, 0.1606, 0.8087], ["O", 0.8668, 0.8804, 0.4434], ["O", 0.7765, 0.649, 0.5027], ["O", 0.4096, 0.6529, 0.773], ["O", 0.5361, 0.9656, 0.6611], ["O", 0.0343, 0.5384, 0.4659], ["Al", 0.852, 0.9864, 0.7885], ["O", 0.3884, 0.6906, 0.8529], ["Si", 0.6921, 0.9098, 0.9141], ["O", 0.908, 0.6125, 0.5734], ["O", 0.1828, 0.8185, 0.8178], ["Si", 0.6483, 0.6786, 0.4813], ["O", 0.3873, 0.1659, 0.8816], ["O", 0.0849, 0.3981, 0.8872], ["O", 0.6564, 0.0073, 0.5925], ["O", 0.0026, 0.5052, 0.7392], ["Si", 0.108, 0.6404, 0.4941], ["O", 0.2324, 0.4973, 0.6052], ["O", 0.4919, 0.2177, 0.5151], ["Si", 0.522, 0.2263, 0.7637], ["O", 0.5157, 0.0425, 0.4623], ["O", 0.9208, 0.2037, 0.8794], ["O", 0.2169, 0.7001, 0.4649], ["O", 0.5557, 0.9512, 0.9017], ["O", 0.5592, 0.8107, 0.8069], ["O", 0.0724, 0.1933, 0.5338], ["O", 0.3026, 0.9171, 0.9724], ["Si", 0.2767, 0.254, 0.6824], ["Si", 0.7242, 0.4839, 0.8231], ["Si", 0.1402, 0.4452, 0.6406], ["Si", 0.592, 0.1398, 0.4895], ["O", 0.5203, 0.5128, 0.6308], ["O", 0.3944, 0.3363, 0.6717], ["O", 0.3818, 0.3829, 0.4429], ["O", 0.9053, 0.8684, 0.9879], ["O", 0.5481, 0.7915, 0.5972], ["O", 0.6726, 0.351, 0.8353], ["O", 0.6005, 0.5707, 0.8136], ["O", 0.8508, 0.3939, 0.4354], ["O", 0.5645, 0.3334, 0.5801], ["O", 0.6034, 0.574, 0.5609], ["O", 0.2785, 0.0358, 0.8251], ["O", 0.428, 0.3393, 0.7689], ["Al", 0.5119, 0.109, 0.9088], ["Si", 0.7156, 0.6133, 0.9048], ["Si", 0.2539, 0.8002, 0.945], ["O", 0.7584, 0.4539, 0.6093], ["Si", 0.1876, 0.4974, 0.9015], ["Si", 0.2793, 0.3392, 0.7726], ["O", 0.6177, 0.638, 0.9925]]}, "definitions": "The barrier for holes is the channel's valence edge less the insulator's, and that for electrons is the insulator's conduction edge less the channel's. By our own rule, the glass's valence edge passes over one filled level for every 20 anions, which in oxides usually puts it 0.2 to 0.7 eV under the highest, and with nitrogen can put it further. Its conduction edge passes over up to as many empty levels that are spread over fewer than ten atoms.", "run_times": ["r²SCAN and HSE06 on the channel's crystal in our DFT code (8 atoms): 26 s on 16 vCPUs (Intel Xeon).", "melt, quench and vibrations of the glass with PET-MAD, 6 runs (118 atoms): 2,426 to 2,746 s each on 4 vCPUs (AMD EPYC).", "r²SCAN relaxation of the glass in our DFT code, 6 runs (118 atoms): 82 to 181 s each on 16 vCPUs (AMD EPYC, Intel Xeon).", "levels of the glass in our DFT code, once with HSE06 and twice with dielectric-dependent PBE0, 6 runs (118 atoms): 219 to 574 s each on 16 vCPUs (AMD EPYC, Intel Xeon).", "melt and quench of the insulator on the channel with PET-MAD, 10 runs (231 atoms): 1,100 to 1,548 s each on 16 vCPUs (AMD EPYC).", "r²SCAN relaxation of the stack in our DFT code, 10 runs (231 atoms): 100 to 411 s each on 16 vCPUs (AMD EPYC, Intel Xeon)."]}